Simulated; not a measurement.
{"formula": "Cs3Rb3NiF8", "space_group": "R-3m", "property": "relaxed structure and formation energy", "method": {"name": "r²SCAN+U (U = 2.4 eV on Ni)", "program": "dft", "known_error": "On oxides and halides with a U in our tests, it missed measured formation enthalpies by 0.03 eV per atom and volumes by 1% on average. Its competing phases and elements may have used any of our builds. Put on one zero, their energies agreed within 0.13 meV per atom in nine of ten, but about one magnetic run in fifty ended in another state."}, "notes": ["A learned potential took the relaxation's first steps, and DFT finished it. No distortion of lower symmetry was looked for, except any that an order of spins or orbitals brings, so the crystal may be unstable against one.", "The hull is built from a list of measured and predicted phases of these elements, in the same method. Most of those were relaxed by a learned potential and then loosely by DFT, which in a few left the potential's cell as it was.", "The energies of the metals with a U, and of O₂, F₂ and Cl₂, each have a shift that is fitted to measured formation enthalpies.", "In our tests on fluorides of Cr and Co, the method favoured the metal's higher valence by about 0.2 eV per metal atom, which bears on the energy above the hull.", "A label such as F1 counts that element's sites, in the structure's order.", "The formation energy is relative to bcc Cs, bcc Rb, Ni's fitted energy and F₂'s fitted energy.", "Our list of phases has no other structure of this formula, so none was compared.", "In our tests on five chlorides and bromides, the gap in r²SCAN with a U was up to 1.5 eV too narrow. We have tested no fluoride, whose gap may be several eV too narrow.", "r²SCAN+U can choose the wrong magnetic order, or give one to a crystal that really has none."], "caution": "Some of these results are doubtful; see the notes after them.", "structure": {"cell": {"a": 7.861, "c": 19.955}, "sites": [["Cs", "9d", 0.5, 0, 0.5], ["Rb", "9e", 0.5, 0, 0], ["Ni", "3a", 0, 0, 0], ["F", "6c", 0, 0, 0.2568], ["F", "18h", 0.1254, 0.8746, 0.0589]], "relaxed_in": "r²SCAN+U (U = 2.4 eV on Ni)", "before_relaxation": {"source": "a calculated one from the Alexandria database", "space_group": "R-3m", "cell": {"a": 7.97, "c": 20.181}, "sites": [["Cs", "9d", 0.5, 0, 0.5], ["Rb", "9e", 0.5, 0, 0], ["Ni", "3a", 0, 0, 0], ["F", "6c", 0, 0, 0.2563], ["F", "18h", 0.1257, 0.8743, 0.0594]]}}, "values": {"formation_energy_eV_per_atom": -2.751, "energy_above_hull_meV_per_atom": 59, "band_gap_eV": 4.06, "gap_is_direct": false, "least_direct_gap_eV": 4.21, "density_g_per_cm3": 4.04, "volume_Å3_per_atom": 23.73, "magnetic_order": "ferromagnetic", "kind_of_order_is_decided_in_this_method": false, "net_moment_μB_per_formula_unit": 2.0, "dimensions_of_bonding": 3, "is_polar": false, "nearest_neighbours_Å": {"Ni–F": 2.07, "Rb–F": 2.74, "Cs–F": 2.9}, "neighbours": {"Cs": "6 F (2 at 2.90 and 4 at 2.97 Å)", "Rb": "6 F (2 at 2.74 and 4 at 2.85 Å)", "Ni": "6 F at 2.07 Å [NiF₆ octahedron]", "F1": "3 Rb at 2.74 Å and 3 Cs at 2.90 Å", "F2": "1 Ni at 2.07 Å, 2 Rb at 2.85 Å and 2 Cs at 2.97 Å"}, "shortest_distances_of_other_pairs_Å": {"Cs–Cs": 3.93, "Rb–Rb": 3.93, "Rb–Ni": 3.93}, "lowest_mixture_of_other_formulas": [{"formula": "Rb2NiF4", "space_group": "I4/mmm", "share_of_atoms": 0.467, "formation_energy_eV_per_atom": -2.741, "structure_is_from": "the Materials Project"}, {"formula": "CsF", "space_group": "Fm-3m", "share_of_atoms": 0.4, "formation_energy_eV_per_atom": -2.867, "structure_is_from": "the Materials Project"}, {"formula": "RbF", "space_group": "Fm-3m", "share_of_atoms": 0.133, "formation_energy_eV_per_atom": -2.881, "structure_is_from": "the Materials Project"}], "energy_above_that_mixture_meV_per_atom": 59}, "notes_on_the_results": {"notes": ["The magnetic order is undecided, since the lowest states are too close to rank with confidence. The spins lie 7.9 Å or more apart and hardly couple, so they would be paramagnetic at all but the lowest temperatures.", "Occupations of the d shells' natural orbitals, out of 1 for each spin, with U = 2.4 eV on Ni: Ni, majority 1.00 × 5 and minority 1.00 × 3, 0.10 × 2.", "The band gap runs from the top of the valence bands at the zone-boundary point k = (0, 0.5, 1) in the minority spin to the bottom of the conduction bands at Γ in the other. The least direct gap within one spin lies at Γ. Here k is in the reciprocal axes of the conventional cell."]}, "run_times": {"relaxation_and_ground_state": ["The learned potential PET-OMat, first guess at the structure, which DFT may not use (15 atoms): 11 s on 4 vCPUs (AMD EPYC).", "r²SCAN+U single point, 4 runs (spin-polarised): from 18 s (15 atoms, 3×3×3 k-mesh) to 29 s (30 atoms, 16 k-points, light settings) on 4 vCPUs (Intel Xeon), summing to 84 s.", "r²SCAN+U single point, 5 runs (spin-polarised): from 7 s (30 atoms, 16 k-points, light settings) to 16 s (15 atoms, 128 k-points) on 16 vCPUs, summing to 57 s.", "r²SCAN+U relaxation (15 atoms, 3×3×3 k-mesh, spin-polarised, 5 steps): 11 s on 16 vCPUs (Intel Xeon).", "r²SCAN+U single point (15 atoms, 3×3×3 k-mesh, light settings): 23 s on 4 vCPUs (Intel Xeon).", "r²SCAN+U single point with band energies, 2 runs (15 atoms, 128 k-points, spin-polarised): 10 s (bands at 39 k-points) and 14 s (bands at 17 k-points) on 16 vCPUs (Intel Xeon).", "Together these used 32 vCPU-minutes."]}}